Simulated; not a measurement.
{"formula": "SrN2", "space_group": "C2/c", "property": "electric field gradients and quadrupole couplings", "method": {"name": "r²SCAN", "program": "dft", "known_error": "In our tests on 74 crystals, none a known magnet or with a U, 83 quadrupole couplings lay typically 10% from the measured ones, but small ones can be far off, and in four salts with nearly degenerate d orbitals Fe's Mössbauer splittings were mostly 1.6 to 3 times too large."}, "notes": ["The gradients are for atoms at rest. Vzz is the tensor's principal value of largest size. A coupling is the size of eQVzz/h, for the isotope's tabulated quadrupole moment Q (Stone, IAEA, INDC(NDS)-0833, 2021).", "The remaining notes are on the crystal's structure and ground state.", "r²SCAN makes azides too stable beside N₂. So an azide can seem stable though the real one would release energy by giving off N₂."], "caution": "Some of these results are doubtful; see the notes after them.", "structure": {"cell": {"a": 6.672, "b": 4.159, "c": 6.892, "beta": 104.96}, "sites": [["Sr", "4e", 0, 0.1937, 0.25], ["N", "8f", 0.202, 0.3634, 0.9497]], "relaxed_in": "r²SCAN", "starting_structure": "a calculated one from the Open Quantum Materials Database"}, "values": {"sites": {"Sr": {"Vzz_1e21_V_per_m2": 4.53, "asymmetry": 0.35, "isotope": "87Sr", "quadrupole_coupling_size_MHz": 33.4, "highest_NQR_line_MHz": 5.52}, "N": {"Vzz_1e21_V_per_m2": 1.19, "asymmetry": 0.31, "isotope": "14N", "quadrupole_coupling_size_MHz": 0.587, "highest_NQR_line_MHz": 0.485}}}, "ground_state": {"method": "r²SCAN", "program": "dft", "energy_above_hull_meV_per_atom": 10, "magnetic_order": "antiferromagnetic"}, "notes_on_the_results": {"notes": ["At N, a coarser mesh of k-points changes the gradient by 6%.", "By Löwdin's projections, N's p orbital along the axis of Vzz holds 1.26 electrons, and the two across it 1.26 each on average. These counts move charge from anions to cations, so they compare only between sites with like neighbours, and to about 0.03 electron. In our tests an imbalance of under 0.2 electron followed the gradient poorly.", "At Sr, a coarser mesh of k-points may change the gradient by up to a quarter, or by 0.04 × 10²¹ V/m² where it is small.", "The gradients are those of the magnetic state, whose order, uneven filling of the orbitals or slight distortion can give a site a gradient or an asymmetry that the structure's symmetry forbids. Where it makes a site's atoms differ, the largest is given. Vzz runs from ±0.37 to 1.19 at N. An NQR line leaves out the hyperfine field of that order, which would split it.", "The remaining notes are on the crystal's structure and ground state.", "The crystal lies 10 meV per atom above another structure of this formula, a measured one (COD 1534678) in space group I4/mmm.", "Only some starts reach its moments, and DFT often gives such a metal moments that the real one lacks, so this one's may not be real."]}, "run_times": {"this_property": ["r²SCAN single point with electric field gradients, 2 runs (12 atoms, spin-polarised): 37 s (504 k-points) and 71 s (1,008 k-points) on 16 vCPUs (AMD EPYC).", "r²SCAN single point (12 atoms, 504 k-points, spin-polarised): 40 s on 16 vCPUs (AMD EPYC).", "Together these used 39 vCPU-minutes."]}}